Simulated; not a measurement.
{"material": "Lu5Au2Te2", "space_group": "Cmce (64)", "method": "Plane-wave PAW DFT in our DFT code, on a perfect, fully ordered crystal, which may really be disordered, or stable only at another pressure or temperature. The main method, r²SCAN, relaxed it at 0 K within its space group, and searched its primitive cell for a lower electronic or magnetic state. Its Fermi surface is in r²SCAN, PBEsol, LAK (the meta-GGA of Lebeda, Aschebrock and Kümmel), HSE06 and r²SCAN with spin–orbit coupling, all from that structure and any moments, with no further search. Spin–orbit coupling is left out unless it's named. The interpolated bands were cut into sheets at a row of energies, for a thermal mean at 295 K, and Chambers's formula was summed over the electrons' semiclassical orbits on them, without magnetic breakdown. Except in any section on phonons, the scattering isn't calculated. Every state is assumed to have either the same mean free path λ or the same relaxation time, whose size then cancels from the weak-field Hall coefficient. In r²SCAN, PBEsol, LAK, HSE06 and r²SCAN with spin–orbit coupling the sheets are the program's coarser ones, since the run with the usual ones failed. The Hall tensors for assumed scattering in r²SCAN, PBEsol, LAK, HSE06 and r²SCAN with spin–orbit coupling, at 295 K, and any bands' parts of them, come instead from further runs, in which our own code summed the weak-field limit of Chambers's formula over the sheets' triangles, with no orbits. Those sheets were cut at the usual accuracy.", "definitions": "The Hall tensor R is that of E = (R B) × J, and is negative for electrons. Its mean is a third of its trace. The Hall density is 1/|eR|, from that mean, and counts the carriers only for a single round pocket. ρλ is the resistivity times an equal path, and its mean is that of the mean conductivity. The Hall mobility is the size of the mean R over the mean resistivity, so in an anisotropic metal it mixes directions. It's left out where the anisotropy is extreme, or puts it above the mobility for every choice of axes. The ballistic conductance is per area of the named plane. x lies along a, y in the plane of a and b, and z at right angles to both.", "tests": "Our tests, as shares of a Hall tensor's largest component (or of 0.5e-10 m³/C, if that is more), for assumed scattering: in the main method, finer meshes and sheets moved about 4,000 metals' tensors at 0 K by a median 0.3%, about one in 100 by over 10%, and the worst by 56%. Our own sum over the triangles stands in for the orbits where the usual sheets failed, where ρλ differs over tenfold between directions, or where the tensors at 0 and 295 K lie very far apart. In PBEsol, VASP with BoltzTraP2 repeated 131 cells of up to 8 atoms within a median 2.5% for equal paths and 5% for equal times, though a tenth were over about 20% off, and the worst 73%. The finer settings moved the mean transverse magnetoresistance at 100 T nm by a median 0.3% of itself and up to 20%, where it's over 0.001%. HSE06's k-mesh is twice as coarse as the others', and neither it nor the phonons' meshes were tested.", "lab_check": "Our Hall coefficients missed their lab check, which was fixed beforehand for equal paths. In 15 nonmagnetic compounds at room temperature, two of them silicides and none an aluminide, the main method's differed from the measured ones by a median 59%, with one sign wrong, and 5 of 14 elements' signs were wrong too. For equal times the compounds' differed by 57%, with no sign wrong. With the phonons' own scattering they differed by 39%, with no sign wrong, in the 14 that gave a value. Most of the measurements are of films or were read off figures, and three doubtful ones were left out. Other studies of three of our worst misses, which we looked for only afterwards, differ from those used by up to tenfold and lie nearer to ours, so these figures may overstate our errors up to twofold.", "doubts": ["Dispersion may matter to its structure, and was left out, so any weakly bound layers or chains may lie too far apart.", "Some of these results are doubtful; see the notes after them."], "with_the_phonons'_scattering": "Its phonons weren't calculated, so its stability is unchecked too.", "Hall_coefficient_at_295_K_for_assumed_scattering_1e-10_m3_C": {"r²SCAN": {"equal_mean_free_paths": {"field along a": 6.48, "field along b": -7.23, "field along c": 12.1, "mean": 3.77}, "equal_relaxation_times": {"field along a": 4.17, "field along b": -11.2, "field along c": 9.8, "mean": 0.943}}, "PBEsol": {"equal_mean_free_paths": {"field along a": 9.33, "field along b": -3.99, "field along c": 7.23, "mean": 4.19}, "equal_relaxation_times": {"field along a": 8.43, "field along b": -4.48, "field along c": 9.31, "mean": 4.42}}, "LAK": {"equal_mean_free_paths": {"field along a": 4.66, "field along b": -5.66, "field along c": 17.0, "mean": 5.35}, "equal_relaxation_times": {"field along a": 1.1, "field along b": -12.1, "field along c": 12.4, "mean": 0.479}}, "HSE06": {"equal_mean_free_paths": {"field along a": 5.61, "field along b": -3.71, "field along c": 28.1, "mean": 10.0}, "equal_relaxation_times": {"field along a": -1.46, "field along b": -11.3, "field along c": 18.9, "mean": 2.05}}, "r²SCAN with spin–orbit coupling": {"equal_mean_free_paths": {"field along a": 5.11, "field along b": -21.5, "field along c": 7.01, "mean": -3.12}, "equal_relaxation_times": {"field along a": 2.52, "field along b": -35.5, "field along c": 5.18, "mean": -9.27}}}, "its_mean_for_equal_paths": {"sign": "The methods disagree on its sign.", "range_across_methods_1e-10_m3_C": 13.1, "as_percent_of_their_mean_size": 250.0}, "from_that_mean": {"r²SCAN": {"sign": "as of holes", "Hall_density_1e22_per_cm3": 1.65, "Hall_density_per_atom": 0.422, "Hall_mobility_for_each_nm_of_path_cm2_V_s": 1.05}, "PBEsol": {"sign": "as of holes", "Hall_density_1e22_per_cm3": 1.49, "Hall_density_per_atom": 0.38, "Hall_mobility_for_each_nm_of_path_cm2_V_s": 1.32}, "LAK": {"sign": "as of holes", "Hall_density_1e22_per_cm3": 1.17, "Hall_density_per_atom": 0.298, "Hall_mobility_for_each_nm_of_path_cm2_V_s": 1.47}, "HSE06": {"sign": "as of holes", "Hall_density_1e22_per_cm3": 0.624, "Hall_density_per_atom": 0.159, "Hall_mobility_for_each_nm_of_path_cm2_V_s": 2.57}, "r²SCAN with spin–orbit coupling": {"sign": "as of electrons", "Hall_density_1e22_per_cm3": 2.0, "Hall_density_per_atom": 0.51, "Hall_mobility_for_each_nm_of_path_cm2_V_s": 0.65}}, "by_band_in_r²SCAN_for_equal_paths": {"about": "The bands near the Fermi level, upwards in energy, but for those with next to no part. Two that a screw axis sticks together on a face of the zone count as one.", "bands": [{"percent_of_the_conductivity": 0.0, "part_of_the_mean_Hall_coefficient_1e-10_m3_C": 0.017}, {"percent_of_the_conductivity": 2.8, "part_of_the_mean_Hall_coefficient_1e-10_m3_C": 2.27}, {"percent_of_the_conductivity": 97.2, "part_of_the_mean_Hall_coefficient_1e-10_m3_C": 1.49}]}, "magnetoresistance": {"about": "The rise of the resistivity in a field, in % and to no finer than 0.001, for equal paths. It depends only on the field times the path. A mean is over fields and currents along x, y and z. These values have no lab check.", "transverse_mean": {"r²SCAN": {"100 T nm": 3.9, "1000 T nm": 92.0}, "PBEsol": {"100 T nm": 3.9, "1000 T nm": 91.0}, "LAK": {"100 T nm": 4.0, "1000 T nm": 94.0}, "HSE06": {"100 T nm": 3.7, "1000 T nm": 94.0}, "r²SCAN with spin–orbit coupling": {"100 T nm": 3.1, "1000 T nm": 94.0}}, "longitudinal_mean": {"r²SCAN": {"100 T nm": 2.0, "1000 T nm": 31.0}, "PBEsol": {"100 T nm": 2.1, "1000 T nm": 33.0}, "LAK": {"100 T nm": 2.0, "1000 T nm": 31.0}, "HSE06": {"100 T nm": 1.8, "1000 T nm": 29.0}, "r²SCAN with spin–orbit coupling": {"100 T nm": 1.3, "1000 T nm": 25.0}}, "in_r²SCAN_at_100_T_nm": {"field along x": {"current along x": 3.3, "current along y": 6.8, "current along z": 4.0}, "field along y": {"current along x": 3.3, "current along y": 1.6, "current along z": 1.9}, "field along z": {"current along x": 4.4, "current along y": 3.0, "current along z": 1.1}}}, "Fermi_surface": {"r²SCAN": {"rho_lambda_1e-16_ohm_m2": {"along a": 82.5, "along b": 32.0, "along c": 24.8, "mean": 35.8}, "mean_speed_1e5_m_s": 1.9, "ballistic_conductance_1e15_S_m2": {"(001)": 0.267, "(100)": 0.124, "(010)": 0.224, "(110)": 0.209, "(101)": 0.244, "(011)": 0.24, "(111)": 0.229}}, "PBEsol": {"rho_lambda_1e-16_ohm_m2": {"along a": 63.9, "along b": 29.9, "along c": 21.9, "mean": 31.7}, "mean_speed_1e5_m_s": 1.92, "ballistic_conductance_1e15_S_m2": {"(001)": 0.303, "(100)": 0.153, "(010)": 0.243, "(110)": 0.23, "(101)": 0.276, "(011)": 0.27, "(111)": 0.258}}, "LAK": {"rho_lambda_1e-16_ohm_m2": {"along a": 82.6, "along b": 32.4, "along c": 25.5, "mean": 36.5}, "mean_speed_1e5_m_s": 1.95, "ballistic_conductance_1e15_S_m2": {"(001)": 0.261, "(100)": 0.122, "(010)": 0.221, "(110)": 0.206, "(101)": 0.239, "(011)": 0.235, "(111)": 0.225}}, "HSE06": {"rho_lambda_1e-16_ohm_m2": {"along a": 105.0, "along b": 32.6, "along c": 27.1, "mean": 38.9}, "mean_speed_1e5_m_s": 2.38, "ballistic_conductance_1e15_S_m2": {"(001)": 0.245, "(100)": 0.101, "(010)": 0.216, "(110)": 0.199, "(101)": 0.224, "(011)": 0.221, "(111)": 0.212}}, "r²SCAN with spin–orbit coupling": {"rho_lambda_1e-16_ohm_m2": {"along a": 83.0, "along b": 47.4, "along c": 34.1, "mean": 48.1}, "mean_speed_1e5_m_s": 1.37, "ballistic_conductance_1e15_S_m2": {"(001)": 0.193, "(100)": 0.108, "(010)": 0.156, "(110)": 0.15, "(101)": 0.181, "(011)": 0.174, "(111)": 0.168}}}, "at_0_K": {"Hall_coefficient_1e-10_m3_C": {"r²SCAN": {"equal_mean_free_paths": {"field along a": 6.18, "field along b": -9.83, "field along c": -7.2, "mean": -3.62}, "equal_relaxation_times": {"field along a": 1.85, "field along b": -11.7, "field along c": -5.68, "mean": -5.16}}, "r²SCAN with spin–orbit coupling": {"equal_mean_free_paths": {"field along a": 11.7, "field along b": -36.1, "field along c": 10.6, "mean": -4.6}, "equal_relaxation_times": {"field along a": 9.23, "field along b": -45.4, "field along c": 1.1, "mean": -11.7}}}, "largest_change_of_a_component_with_finer_meshes_and_sheets_in_r²SCAN": {"equal_mean_free_paths": {"1e-10_m3_C": 0.046, "percent_of_the_largest_component": 0.5}, "equal_relaxation_times": {"1e-10_m3_C": 0.031, "percent_of_the_largest_component": 0.3}}}, "copper_calculated_likewise": {"Hall_coefficient_at_295_K_1e-10_m3_C": {"with_the_phonons'_scattering": {"r²SCAN": -0.399, "PBEsol": -0.389, "RPBE": -0.477}, "equal_mean_free_paths": {"r²SCAN": -0.357, "PBEsol": -0.358, "LAK": -0.35, "HSE06": -0.375}, "equal_relaxation_times": {"r²SCAN": -0.452, "PBEsol": -0.453, "LAK": -0.444, "HSE06": -0.472}}, "transverse_magnetoresistance_at_100_T_nm_percent": {"r²SCAN": 0.027, "PBEsol": 0.027, "LAK": 0.027, "HSE06": 0.028}}, "structure_in_r²SCAN": {"conventional_cell": {"lengths_A": [15.0947, 7.7974, 7.8077], "angles_deg": [90.0, 90.0, 90.0]}, "primitive_vectors_A": [[7.5473, -3.8987, 0.0], [7.5473, 3.8987, 0.0], [0.0, 0.0, 7.8077]], "fractional_sites": [["Lu", 0.0, 0.0, 0.0], ["Lu", 0.5, 0.5, 0.5], ["Lu", 0.959, 0.2816, 0.3399], ["Lu", 0.541, 0.2184, 0.8399], ["Lu", 0.2184, 0.541, 0.1601], ["Lu", 0.2816, 0.959, 0.6601], ["Lu", 0.041, 0.7184, 0.6601], ["Lu", 0.459, 0.7816, 0.1601], ["Lu", 0.7816, 0.459, 0.8399], ["Lu", 0.7184, 0.041, 0.3399], ["Au", 0.863, 0.137, 0.6354], ["Au", 0.637, 0.363, 0.1354], ["Au", 0.363, 0.637, 0.8646], ["Au", 0.137, 0.863, 0.3646], ["Te", 0.2083, 0.2083, 0.0], ["Te", 0.2917, 0.2917, 0.5], ["Te", 0.7917, 0.7917, 0.0], ["Te", 0.7083, 0.7083, 0.5]]}, "notes_on_the_results": {"doubts": ["In HSE06 the program warned of a possible lower state, with a gap or unpaired spins, though true metals can get that warning too. None was searched for.", "In r²SCAN its ρλ differs 3.3-fold between directions, so a polycrystal's Hall coefficient can lie far from this mean."]}, "run_times": ["r²SCAN relaxation of the crystal, with a search for lower electronic states, in our DFT code (18 atoms): 340 s on 32 vCPUs (AMD EPYC).", "r²SCAN Fermi sheets at 295 K, with their orbits in a magnetic field, in our DFT code, in which at least one calculation stopped for want of memory: 477 s on 16 vCPUs (Intel Xeon).", "r²SCAN Fermi sheets at 295 K, with their orbits in a magnetic field, in our DFT code (18 atoms): 219 s on 16 vCPUs (Intel Xeon).", "r²SCAN Fermi sheets at 0 K, with their orbits in a magnetic field, in our DFT code, 2 runs (18 atoms): 73 to 310 s each on 16 vCPUs (AMD EPYC, Intel Xeon).", "PBEsol Fermi sheets at 295 K, with their orbits in a magnetic field, in our DFT code, in which at least one calculation stopped for want of memory: 756 s on 16 vCPUs (Intel Xeon).", "PBEsol Fermi sheets at 295 K, with their orbits in a magnetic field, in our DFT code (18 atoms): 316 s on 16 vCPUs (AMD EPYC).", "LAK Fermi sheets at 295 K, with their orbits in a magnetic field, in our DFT code, in which at least one calculation stopped for want of memory: 5,442 s on 16 vCPUs (Intel Xeon).", "LAK Fermi sheets at 295 K, with their orbits in a magnetic field, in our DFT code (18 atoms): 267 s on 16 vCPUs (Intel Xeon).", "HSE06 Fermi sheets at 295 K, with their orbits in a magnetic field, in our DFT code, in which at least one calculation stopped for want of memory: 2,137 s on 16 vCPUs (Intel Xeon).", "HSE06 Fermi sheets at 295 K, with their orbits in a magnetic field, in our DFT code (18 atoms): 272 s on 16 vCPUs (Intel Xeon).", "r²SCAN with spin–orbit coupling Fermi sheets at 295 K, with their orbits in a magnetic field, in our DFT code, in which at least one calculation stopped for want of memory: 1,651 s on 16 vCPUs (Intel Xeon).", "r²SCAN with spin–orbit coupling Fermi sheets at 295 K, with their orbits in a magnetic field, in our DFT code (18 atoms): 355 s on 16 vCPUs (Intel Xeon).", "r²SCAN with spin–orbit coupling Fermi sheets at 0 K, with their orbits in a magnetic field, in our DFT code (18 atoms): 651 s on 16 vCPUs (AMD EPYC 9755).", "r²SCAN Fermi sheets at 295 K, for the sum over their triangles, in our DFT code (18 atoms): 835 s on 16 vCPUs (Intel Xeon).", "PBEsol Fermi sheets at 295 K, for the sum over their triangles, in our DFT code (18 atoms): 599 s on 16 vCPUs (AMD EPYC).", "LAK Fermi sheets at 295 K, for the sum over their triangles, in our DFT code (18 atoms): 1,583 s on 16 vCPUs (Intel Xeon).", "HSE06 Fermi sheets at 295 K, for the sum over their triangles, in our DFT code (18 atoms): 1,875 s on 16 vCPUs (Intel Xeon).", "r²SCAN with spin–orbit coupling Fermi sheets at 295 K, for the sum over their triangles, in our DFT code, in which at least one calculation stopped for want of memory: 460 s on 16 vCPUs (Intel Xeon).", "r²SCAN with spin–orbit coupling Fermi sheets at 295 K, for the sum over their triangles, in our DFT code (18 atoms): 3,012 s on 32 vCPUs (Intel Xeon)."]}